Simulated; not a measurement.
{"formula": "Li2B10H10", "space_group": "P6_422", "property": "Bader charges", "method": {"name": "r²SCAN, with Bader's analysis of the density", "program": "our DFT code", "known_error": "In our tests on over 100 crystals, our DFT code's and VASP's mean charges of an element differed by 0.01 e in the median, and by about 0.3 e at most, in perchlorates, where our DFT code's match a calculation with all the electrons."}, "notes": ["Sites are numbered by element in the order of the structure's list, and are given only where an element's atoms differ by 0.05 e or more.", "A Bader charge is not an oxidation state: in a salt it's usually smaller, and in an alloy it also counts how the atoms share the space.", "Our own script averages the atoms' charges, and gives any maximum of the density on a bond between two like atoms of a non-metal or metalloid to those atoms.", "The remaining notes are on the crystal's structure and ground state.", "The gap in r²SCAN is typically 20 to 30% too narrow, by our tests."], "structure": {"cell": {"a": 7.033, "c": 14.694}, "sites": [["Li", "6f", 0.5, 0, 0.2446], ["B", "6i", 0.3486, 0.6972, 0], ["B", "12k", 0.1215, 0.4902, 0.2517], ["B", "12k", 0.1245, 0.3925, 0.3668], ["H", "6i", 0.2504, 0.5008, 0], ["H", "12k", 0.0886, 0.2711, 0.6033], ["H", "12k", 0.1931, 0.4626, 0.1823]], "relaxed_in": "r²SCAN", "starting_structure": "a measured one, of the deuterated compound, from the Crystallography Open Database"}, "values": {"mean_charges_e": {"Li": 0.91, "B": 0.47, "H": -0.65}, "charges_of_unlike_sites_e": {"B1": 0.22, "B2": 0.53, "B3": 0.54}, "mean_basin_volumes_Å3": {"Li": 3.6, "B": 7.3, "H": 11.3}}, "ground_state": {"method": "r²SCAN", "program": "our DFT code", "energy_above_hull_meV_per_atom": 63, "magnetic_order": "none"}, "notes_on_the_results": {"notes": ["The basins leave out 8% of the cell, where the density is under 0.001 electrons per bohr³."]}, "run_times": {"this_property": ["Our DFT code, r²SCAN single point with Bader charges (66 atoms, 81 k-points): 86 s on 16 vCPUs (AMD EPYC)."]}}